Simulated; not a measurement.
{"formula": "Na10Be4Si4O17", "space_group": "P-43m", "property": "band gap", "method": {"name": "HSE06, without phonons or spin–orbit coupling, but for the values that name the coupling", "program": "dft"}, "structure": {"cell": {"a": 7.254}, "sites": [["Na", "3c", 0, 0.5, 0.5], ["Na", "3d", 0.5, 0, 0], ["Na", "4e", 0.3403, 0.3403, 0.3403], ["Be", "4e", 0.1331, 0.1331, 0.1331], ["Si", "4e", 0.7794, 0.7794, 0.7794], ["O", "1a", 0, 0, 0], ["O", "4e", 0.6526, 0.6526, 0.6526], ["O", "12i", 0.2612, 0.2612, 0.0001]], "relaxed_in": "r²SCAN", "starting_structure": "a calculated one from the Materials Project"}, "values": {"band_gap_eV": 5.88, "gap_type": "indirect", "valence_top_at": "R", "conduction_bottom_at": "Γ", "least_direct_gap_eV": 6.32, "least_direct_gap_at": "Γ", "band_gap_with_spin_orbit_eV": 5.88}, "ground_state": {"method": "r²SCAN", "program": "dft", "energy_above_hull_meV_per_atom": 3, "band_gap_eV": 4.88, "magnetic_order": "none"}, "notes_on_the_results": {"notes": ["Spin–orbit coupling doesn't change the gap in r²SCAN on this structure, and so is taken not to change HSE06's."], "on_the_method": {"known_error": "In our tests on crystals other than halides to which it gave 4 to 6 eV, HSE06 missed 14 measured band gaps by 0.4 eV on average, nearly always too narrow, and 28 edges of absorption by as much, either way."}}, "run_times": {"this_property": ["HSE06 single point with band energies (35 atoms, 3×3×3 k-mesh, bands at 3 k-points): 40 s on 16 vCPUs (AMD EPYC).", "r²SCAN+SOC single point with band energies (35 atoms, 32 k-points, with a search for the band edges over many further k-points): 70 s on 16 vCPUs (AMD EPYC).", "Together these used 29 vCPU-minutes.", "Of these, the runs added for a study of the band edges with spin–orbit coupling (methods run: r²SCAN+SOC) used 19 vCPU-minutes.", "A calculation may also rest on runs that weren't added for it."]}}